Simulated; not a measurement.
{"formula": "TiVGeC", "space_group": "P6_3/mmc", "property": "random alloy", "of": {"alloy": "(Ti1-xVx)2GeC", "x": 0.5}, "method": {"name": "r²SCAN on a special quasirandom cell of 64 atoms, at 0 K and without the entropy of mixing", "program": "The DFT code, and icet 4.0 for the arrangement", "known_error": "We have no test on such alloys, and in our tests on eight alloys of two metals, the mixing energy missed the measured or fitted one by 17 meV per atom on average, and by 48 in Cu–Au."}, "notes": ["Neither end member was found to have moments, and the cell was calculated without spin.", "The distances are means over each shared site's 3 nearest atoms.", "The formation energy is relative to ω-Ti (lower in r²SCAN than its usual form), bcc V, diamond Ge and graphite."], "structure": {"cell": {"a": 3.026, "c": 12.566}, "sites": [[{"Ti": 0.5, "V": 0.5}, "4f", "1/3", "2/3", 0.5893], ["Ge", "2c", "1/3", "2/3", 0.25], ["C", "2a", 0, 0, 0]], "relaxed_in": "r²SCAN", "starting_structure": "one between the relaxed Ti2GeC and V2GeC, both begun in the structure of Ti2GeC, which is a calculated one from the Materials Project"}, "values": {"mixing_energy_meV_per_atom": 10.8, "interaction_parameter_eV_per_shared_site": 0.086, "formation_energy_eV_per_atom": -0.702, "density_g_per_cm3": 6.11, "volume_Å3_per_atom": 12.45, "volume_above_vegards_law_percent": -0.3, "mean_nearest_neighbour_distances_Å": {"Ti–C": 2.11, "V–C": 2.05}}, "ground_state": {"method": "r²SCAN", "program": "dft", "energy_above_hull_meV_per_atom": 16}, "notes_on_the_results": {"notes": ["Among measured and predicted phases the hull is of Ti3GeC2 (P6_3/mmc), V2GeC (P6_3/mmc), V10Ge6C (P-31m) and Ge, and lies 5 meV per atom below the end members in this structure, from which the mixing energy is taken.", "The mixing energy takes the end members on the cell's own k-points, and would be 10.3 meV per atom with them on their usual meshes. In our tests on small cells of metals, the k-points left errors of up to 4 meV per atom in the mixing energy.", "The structure is the supercell's average, in Ti2GeC's symmetry, and the atoms lie up to 0.12 Å from its sites. A learned potential took the relaxation's first steps, and DFT finished it.", "Another structure of this formula, one from OQMD in space group P6_3mc, lies 5 meV per atom below the crystal, which counts as a tie, and has nearly the same volume."]}, "run_times": {"this_property": ["r²SCAN single point, 5 runs (8 atoms): from 4 s (128 k-points, spin-polarised) to 8 s (432 k-points, spin-polarised, light settings) on 4 vCPUs, summing to 32 s.", "r²SCAN relaxation, 2 runs (8 atoms): 7 s (432 k-points, 5 steps) and 10 s (1,024 k-points, 4 steps) on 4 vCPUs.", "r²SCAN single point with band energies (8 atoms, 507 k-points, bands at 164 k-points): 9 s on 4 vCPUs (AMD EPYC).", "The learned potential PET-OMat, first guess at the structure, which DFT may not use (8 atoms): 7 s on 4 vCPUs (Intel Xeon).", "r²SCAN single point, 9 runs (8 atoms): from 7 s (432 k-points, light settings) to 14 s (432 k-points, spin-polarised, light settings) on 4 vCPUs (AMD EPYC), summing to 97 s.", "r²SCAN single point, 5 runs: from 5 s (16 atoms, 216 k-points, spin-polarised, light settings) to 2.9 min (64 atoms, 120 k-points) on 16 vCPUs (AMD EPYC), summing to 3.9 min.", "r²SCAN relaxation (8 atoms, 441 k-points, 5 steps): 12 s on 4 vCPUs (AMD EPYC).", "r²SCAN relaxation (64 atoms, 60 k-points, 5 steps): 2.7 min on 16 vCPUs (AMD EPYC).", "r²SCAN single point with band energies (8 atoms, 676 k-points, bands at 216 k-points): 15 s on 4 vCPUs (AMD EPYC).", "The learned potential PET-MAD, relaxations of the shaken end members, with the choice of their supercell (64 atoms): 31 s on 4 vCPUs (AMD EPYC).", "icet and the learned potential PET-MAD, search for a special quasirandom structure, and its relaxation to start DFT from (64 atoms): 38 s on 4 vCPUs (AMD EPYC).", "Together these used 2.0 vCPU-hours.", "Its runs, timed or not, include those on its pure end members."]}}